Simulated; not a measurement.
{"material": "Nb₅Si₃ on ZnO(0001)", "family": "contacts to zinc oxide and gallium oxide", "design": {"semiconductor": "ZnO", "face": "(0001)", "contact": "Nb5Si3"}, "name": "Nb₅Si₃ on ZnO(0001)", "semiconductor": "ZnO", "semiconductor_face": "(0001)", "contact": "Nb5Si3", "contact_structure": "relaxed from COD 1528784", "contact_space_group": "I4/mcm", "spin": "none, so any magnetic order is left out", "terminating_element": null, "segregated_element": null, "method": "Periodic cells of alternating semiconductor and contact, each with two interfaces and its own orientation of the contact, which takes the strain. The learned potential PET-MAD chose each cell's endings and arrangement. Our DFT code then relaxed all but the semiconductor's middle in r²SCAN (PAW, 480 eV). A barrier joins r²SCAN's Fermi level to the bulk's HSE06 band edges through the electrostatic potential in that middle, with spin–orbit coupling in the valence edge. It is the named face's, and the interface energy is the mean of that face's and the opposite one's. The interface energy is against the bulk semiconductor and the strained contact, whose strain energy is the learned potential's, at the chemical potentials given, which are in the middle of any range that is left free, and against the pure element for any added atoms. That with no reservoir has each cell at the potentials that favour it least, of those that the two crystals allow. A relaxation has settled once its forces are under 0.12 eV/Å and the next step promises under 0.03 eV, or once they are under 0.35 eV/Å and two steps have gained under 0.03 eV.", "check_against_measurements": {"summary": "This method failed its comparison with measurements on such contacts. Against published electron barriers of 28 contacts on ZnO and β-Ga₂O₃, it was 0.57 eV off (root mean square), and 0.28 eV too low on average. The difference between two contacts was 0.75 eV off, which is worse than the 0.25 eV of predicting none, as it makes barriers vary with the metal far more than measured ones do. Compounds and interface energies are unchecked. That comparison came before the search was made to favour stoichiometric faces, and a rerun of most of its cases was still worse than predicting none. The calculated gaps of ZnO and β-Ga₂O₃ are only 2.50 and 4.19 eV, against a measured 3.35 (as quoted in Allen's thesis, University of Canterbury, 2008) and 4.88 (as quoted by Mock et al., Physical Review B 96, 245205, 2017), so hole barriers are probably too low. So these values are this method's, and aren't known to be a real contact's.", "properties": {}}, "notes": ["on this polar face the barrier is rough, as the potential's slope in the semiconductor's middle is followed in a straight line to the face", "every interface is clean and at 0 K; the search lets the outer 3 to 4 Å of each crystal mix, which for a reactive metal can take up most or all of the contact, as that may be only 11 Å thick", "the search is short and can miss the lowest arrangement, and the barriers have no image lowering or band bending", "the k-mesh is shifted to leave out the zone's centre, so states at a band's very edge aren't sampled; a negative barrier means that the Fermi level lies in the band, and its size is rough", "VASP supplied the band edges' small steps from the k-mesh to the true extrema, and the spin–orbit shift", "in choosing the cells, any more or less O than a stoichiometric face has was priced at whichever end of the semiconductor's range of chemical potentials favours it least", "the search could add or remove outer atoms, so the element that meets the contact needn't be the one that usually ends this face"], "caution": "Some of these results are doubtful; see the notes after them.", "electron_barrier_eV": -0.77, "hole_barrier_eV": 3.27, "hse06_band_gap_eV": 2.5, "interface_energy_J_per_m2": -0.09, "interface_energy_with_no_reservoir_J_per_m2": 1.53, "values_are": "means over the cells", "cells_without_a_result": 0, "barrier_standard_error_eV": 0.19, "barrier_standard_error_is": "from the 0.27 eV by which such a contact's cells usually scatter", "chemical_potentials_against_the_elements_eV": {"Zn": -1.64, "O": -1.64, "Nb": -0.59, "Si": -0.98}, "cells": [{"contact_face": "(103)", "contact_strains_percent": [-1.6, -2.7], "area_angstrom2": 72.7, "formula": "Nb34O72Si20Zn64", "electron_barrier_eV": -0.91, "hole_barrier_eV": 3.41, "interface_energy_J_per_m2": 0.08, "rough_electron_barrier_at_the_opposite_face_eV": 0.93, "k_mesh": [4, 2, 1], "largest_force_eV_per_angstrom": 0.07, "relaxation_settled": true, "thickest_mixed_layer_angstrom": 0.7, "contact_atoms": 54, "contact_atoms_over_3.6_angstrom_from_the_semiconductors": 25, "structure_from_the_learned_potential": {"lattice_angstrom": [[-6.478, 0.0, 0.0], [3.239, -11.219, 0.0], [-1.289, -0.852, 33.945]], "species": ["Si", "Nb", "Nb", "Nb", "Si", "Nb", "Si", "Nb", "Si", "Nb", "Zn", "Nb", "Nb", "O", "Si", "Si", "Nb", "Zn", "O", "O", "O", "O", "O", "O", "O", "Zn", "O", "Zn", "Zn", "Zn", "Zn", "Zn", "O", "O", "O", "O", "O", "O", "O", "O", "Zn", "Zn", "Zn", "Zn", "Zn", "Zn", "Zn", "Zn", "O", "O", "O", "O", "O", "O", "O", "O", "Zn", "Zn", "Zn", "Zn", "Zn", "Zn", "Zn", "Zn", "O", "O", "O", "O", "O", "O", "O", "O", "Zn", "Zn", "Zn", "Zn", "Zn", "Zn", "Zn", "Zn", "O", "O", "O", "O", "O", "O", "O", "O", "Zn", "Zn", "Zn", "Zn", "Zn", "Zn", "Zn", "Zn", "O", "O", "O", "O", "O", "O", "O", "O", "Zn", "Zn", "Zn", "Zn", "Zn", "Zn", "Zn", "Zn", "O", "O", "O", "O", "O", "O", "O", "O", "Zn", "Zn", "Zn", "Zn", "Zn", "Zn", "Zn", "Zn", "O", "O", "Zn", "O", "O", "O", "Zn", "Zn", "Zn", "Zn", "Zn", "Zn", "O", "O", "O", "Zn", "O", "O", "O", "O", "Nb", "Nb", "O", "O", "O", "Nb", "Si", "Nb", "Si", "Nb", "Si", "Nb", "Nb", "Nb", "Si", "Nb", "Nb", "Si", "Si", "Nb", "Nb", "Nb", "Si", "Nb", "Si", "Nb", "Si", "Nb", "Nb", "Nb", "Si", "Nb", "Si", "Nb", "Si", "Nb", "Nb", "Nb", "Si", "Nb", "Si", "Nb"], "cartesian_positions_angstrom": [[0.936, -4.103, -15.246], [-2.076, -0.643, -15.202], [-3.13, -3.367, -14.855], [-4.178, -6.187, -14.481], [-0.678, -2.608, -14.311], [-1.036, -10.086, -14.164], [0.063, -7.629, -14.157], [-0.917, -5.181, -13.774], [-4.033, -1.327, -13.494], [2.05, -9.217, -13.451], [-2.12, -7.541, -12.818], [-5.245, -3.456, -12.683], [0.037, -0.533, -12.692], [-2.543, -9.786, -12.786], [-3.095, -5.032, -12.445], [0.719, -11.147, -12.369], [-2.097, -2.591, -12.198], [1.381, -6.717, -11.912], [0.175, -5.074, -11.725], [1.654, -8.577, -11.27], [-1.684, -8.178, -10.913], [-0.022, -11.016, -10.873], [-6.293, -0.186, -10.828], [-3.351, -5.542, -10.809], [-4.926, -2.889, -10.665], [-3.233, -9.435, -10.318], [-1.781, -3.01, -10.405], [-0.012, -9.117, -10.256], [-2.159, -6.707, -9.834], [-4.652, -0.972, -10.079], [-0.066, -3.887, -10.022], [-3.481, -3.863, -9.764], [-3.213, -9.337, -8.346], [-0.006, -9.296, -8.307], [-1.664, -6.526, -8.053], [-4.808, -0.927, -8.164], [-0.007, -3.795, -8.12], [1.642, -6.546, -8.176], [-3.29, -3.763, -7.906], [-1.6, -0.93, -8.005], [3.228, -11.215, -7.602], [1.641, -8.393, -7.616], [0.077, -11.179, -7.57], [-1.617, -8.481, -7.516], [-1.62, -2.75, -7.499], [-3.346, -5.662, -7.353], [0.061, -5.687, -7.508], [-4.932, -2.748, -7.419], [-1.617, -8.423, -5.566], [-3.247, -5.622, -5.423], [-4.883, -2.786, -5.481], [1.626, -8.433, -5.613], [0.001, -5.627, -5.534], [-1.616, -2.81, -5.504], [-0.003, -11.193, -5.561], [0.024, 0.027, -5.58], [-3.247, -9.354, -4.914], [1.599, -6.589, -4.896], [-0.019, -3.759, -4.895], [0.015, -9.35, -4.913], [-1.609, -6.561, -4.898], [-3.242, -3.718, -4.898], [-4.853, -0.893, -4.908], [-1.605, -0.915, -4.95], [-3.239, -9.35, -2.929], [1.619, -6.545, -2.929], [0.0, -3.74, -2.929], [0.0, -9.35, -2.929], [-1.619, -6.545, -2.929], [-3.239, -3.74, -2.929], [-4.858, -0.935, -2.929], [-1.619, -0.935, -2.929], [-1.619, -8.415, -2.296], [-3.239, -5.61, -2.296], [-4.858, -2.805, -2.296], [1.619, -8.415, -2.296], [0.0, -5.61, -2.296], [-1.619, -2.805, -2.296], [0.0, -11.219, -2.296], [0.0, 0.0, -2.296], [-1.619, -8.415, -0.316], [-3.239, -5.61, -0.316], [-4.858, -2.805, -0.316], [1.619, -8.415, -0.316], [0.0, -5.61, -0.316], [-1.619, -2.805, -0.316], [0.0, -11.219, -0.316], [0.0, 0.0, -0.316], [-3.239, -9.35, 0.316], [1.619, -6.545, 0.316], [0.0, -3.74, 0.316], [0.0, -9.35, 0.316], [-1.619, -6.545, 0.316], [-3.239, -3.74, 0.316], [-4.858, -0.935, 0.316], [-1.619, -0.935, 0.316], [-3.239, -9.35, 2.296], [1.619, -6.545, 2.296], [0.0, -3.74, 2.296], [0.0, -9.35, 2.296], [-1.619, -6.545, 2.296], [-3.239, -3.74, 2.296], [-4.858, -0.935, 2.296], [-1.619, -0.935, 2.296], [-1.619, -8.415, 2.929], [-3.239, -5.61, 2.929], [-4.858, -2.805, 2.929], [1.619, -8.415, 2.929], [0.0, -5.61, 2.929], [-1.619, -2.805, 2.929], [0.0, -11.219, 2.929], [0.0, 0.0, 2.929], [-1.653, -8.412, 4.915], [-3.231, -5.639, 4.934], [-4.844, -2.821, 4.976], [1.596, -8.415, 4.942], [-0.006, -5.595, 4.953], [-1.526, -2.792, 4.928], [-0.001, -11.222, 4.92], [-0.067, 0.021, 4.914], [-3.252, -9.346, 5.538], [1.607, -6.546, 5.516], [0.018, -3.766, 5.617], [-0.043, -9.346, 5.479], [-1.602, -6.568, 5.539], [-3.151, -3.747, 5.396], [-4.906, -0.891, 5.393], [-1.644, -0.947, 5.558], [-4.963, -0.836, 7.378], [-3.03, -3.723, 7.378], [-3.359, 0.029, 8.006], [-0.136, -9.341, 7.482], [-1.612, -6.583, 7.55], [-1.742, -0.955, 7.58], [-4.661, -2.722, 7.7], [-1.588, -2.784, 8.32], [-3.216, -5.566, 7.954], [-1.708, -8.428, 8.276], [1.528, -8.501, 7.959], [-0.084, -0.044, 8.141], [1.601, -6.579, 7.545], [0.115, -3.773, 7.792], [-3.273, -9.373, 7.548], [-0.036, -5.75, 8.339], [-4.326, -2.345, 9.613], [-3.888, -5.02, 9.784], [1.383, -8.73, 9.976], [-0.41, -0.016, 10.068], [0.831, -3.836, 10.26], [1.939, -6.818, 10.525], [-1.309, -9.822, 10.153], [-2.669, -7.616, 10.239], [-1.105, -2.661, 10.356], [-3.314, -9.453, 10.881], [-0.47, -5.993, 10.857], [-3.344, -2.098, 11.311], [-1.104, -10.987, 11.526], [-0.17, -8.519, 11.501], [-3.572, -4.67, 11.631], [-0.167, -1.162, 11.74], [-1.231, -3.946, 12.177], [-2.292, -6.719, 12.49], [-5.252, -3.235, 12.681], [0.941, -10.614, 13.061], [0.969, -5.762, 13.063], [2.019, -8.2, 13.075], [-2.004, -1.94, 13.535], [-2.298, -9.711, 13.536], [-4.43, -1.258, 13.979], [-3.366, -3.984, 14.331], [-0.35, -0.537, 14.368], [-0.118, -7.894, 14.664], [-1.197, -5.477, 14.755], [-0.109, -3.058, 14.912], [-0.383, -10.422, 15.226], [-3.382, -6.955, 15.236], [2.03, -9.716, 15.653], [-2.262, -1.235, 16.063], [-2.034, -8.985, 16.051], [0.952, -5.16, 16.437], [-4.43, -2.735, 16.555], [-5.528, -0.303, 16.611], [1.197, -7.669, 16.904], [-2.248, -4.247, 17.018], [-1.205, -6.98, 17.39], [-0.144, -9.723, 17.728], [-3.59, -6.271, 17.84], [-0.108, -2.398, 18.184], [1.998, -11.2, 18.166], [-3.363, -8.806, 18.234]]}, "structure_relaxed_in_r2scan": {"lattice_angstrom": [[-6.478, 0.0, 0.0], [3.239, -11.219, 0.0], [-1.259, -0.807, 34.015]], "species": ["Si", "Nb", "Nb", "Nb", "Si", "Nb", "Si", "Nb", "Si", "Nb", "Zn", "Nb", "Nb", "O", "Si", "Si", "Nb", "Zn", "O", "O", "O", "O", "O", "O", "O", "Zn", "O", "Zn", "Zn", "Zn", "Zn", "Zn", "O", "O", "O", "O", "O", "O", "O", "O", "Zn", "Zn", "Zn", "Zn", "Zn", "Zn", "Zn", "Zn", "O", "O", "O", "O", "O", "O", "O", "O", "Zn", "Zn", "Zn", "Zn", "Zn", "Zn", "Zn", "Zn", "O", "O", "O", "O", "O", "O", "O", "O", "Zn", "Zn", "Zn", "Zn", "Zn", "Zn", "Zn", "Zn", "O", "O", "O", "O", "O", "O", "O", "O", "Zn", "Zn", "Zn", "Zn", "Zn", "Zn", "Zn", "Zn", "O", "O", "O", "O", "O", "O", "O", "O", "Zn", "Zn", "Zn", "Zn", "Zn", "Zn", "Zn", "Zn", "O", "O", "O", "O", "O", "O", "O", "O", "Zn", "Zn", "Zn", "Zn", "Zn", "Zn", "Zn", "Zn", "O", "O", "Zn", "O", "O", "O", "Zn", "Zn", "Zn", "Zn", "Zn", "Zn", "O", "O", "O", "Zn", "O", "O", "O", "O", "Nb", "Nb", "O", "O", "O", "Nb", "Si", "Nb", "Si", "Nb", "Si", "Nb", "Nb", "Nb", "Si", "Nb", "Nb", "Si", "Si", "Nb", "Nb", "Nb", "Si", "Nb", "Si", "Nb", "Si", "Nb", "Nb", "Nb", "Si", "Nb", "Si", "Nb", "Si", "Nb", "Nb", "Nb", "Si", "Nb", "Si", "Nb"], "cartesian_positions_angstrom": [[0.935, -4.085, -15.258], [-2.086, -0.629, -15.238], [-3.119, -3.333, -14.887], [-4.232, -6.162, -14.495], [-0.668, -2.57, -14.264], [-0.99, -10.071, -14.184], [0.028, -7.615, -14.15], [-0.923, -5.17, -13.823], [-4.024, -1.294, -13.497], [1.957, -9.226, -13.409], [-2.125, -7.564, -12.833], [-5.185, -3.486, -12.711], [0.063, -0.471, -12.753], [-2.61, -9.735, -12.909], [-3.074, -5.112, -12.442], [0.692, -11.148, -12.302], [-2.157, -2.576, -12.207], [1.356, -6.673, -11.914], [0.19, -5.019, -11.698], [1.662, -8.528, -11.241], [-1.687, -8.228, -10.909], [0.026, -11.037, -10.774], [-6.242, -0.146, -10.863], [-3.305, -5.564, -10.797], [-4.911, -2.884, -10.656], [-3.251, -9.446, -10.317], [-1.782, -3.036, -10.418], [0.001, -9.12, -10.256], [-2.137, -6.742, -9.846], [-4.662, -0.978, -10.077], [-0.062, -3.869, -10.035], [-3.474, -3.877, -9.774], [-3.215, -9.34, -8.337], [-0.001, -9.294, -8.287], [-1.657, -6.535, -8.056], [-4.811, -0.925, -8.147], [-0.007, -3.797, -8.116], [1.647, -6.548, -8.141], [-3.291, -3.765, -7.909], [-1.598, -0.934, -7.969], [3.233, -11.214, -7.601], [1.645, -8.397, -7.618], [0.074, -11.177, -7.579], [-1.616, -8.484, -7.518], [-1.619, -2.764, -7.51], [-3.326, -5.659, -7.359], [0.061, -5.68, -7.507], [-4.931, -2.752, -7.431], [-1.618, -8.424, -5.561], [-3.245, -5.622, -5.419], [-4.884, -2.788, -5.481], [1.627, -8.434, -5.6], [-0.0, -5.626, -5.523], [-1.617, -2.815, -5.499], [-0.003, -11.194, -5.552], [0.026, 0.027, -5.567], [-3.245, -9.354, -4.917], [1.601, -6.587, -4.906], [-0.018, -3.756, -4.9], [0.016, -9.35, -4.92], [-1.608, -6.561, -4.904], [-3.244, -3.718, -4.906], [-4.851, -0.896, -4.916], [-1.605, -0.917, -4.967], [-3.239, -9.35, -2.929], [1.619, -6.545, -2.929], [0.0, -3.74, -2.929], [0.0, -9.35, -2.929], [-1.619, -6.545, -2.929], [-3.239, -3.74, -2.929], [-4.858, -0.935, -2.929], [-1.619, -0.935, -2.929], [-1.619, -8.415, -2.296], [-3.239, -5.61, -2.296], [-4.858, -2.805, -2.296], [1.619, -8.415, -2.296], [0.0, -5.61, -2.296], [-1.619, -2.805, -2.296], [0.0, -11.219, -2.296], [0.0, 0.0, -2.296], [-1.619, -8.415, -0.316], [-3.239, -5.61, -0.316], [-4.858, -2.805, -0.316], [1.619, -8.415, -0.316], [0.0, -5.61, -0.316], [-1.619, -2.805, -0.316], [0.0, -11.219, -0.316], [0.0, 0.0, -0.316], [-3.239, -9.35, 0.316], [1.619, -6.545, 0.316], [0.0, -3.74, 0.316], [0.0, -9.35, 0.316], [-1.619, -6.545, 0.316], [-3.239, -3.74, 0.316], [-4.858, -0.935, 0.316], [-1.619, -0.935, 0.316], [-3.239, -9.35, 2.296], [1.619, -6.545, 2.296], [0.0, -3.74, 2.296], [0.0, -9.35, 2.296], [-1.619, -6.545, 2.296], [-3.239, -3.74, 2.296], [-4.858, -0.935, 2.296], [-1.619, -0.935, 2.296], [-1.619, -8.415, 2.929], [-3.239, -5.61, 2.929], [-4.858, -2.805, 2.929], [1.619, -8.415, 2.929], [0.0, -5.61, 2.929], [-1.619, -2.805, 2.929], [0.0, -11.219, 2.929], [0.0, 0.0, 2.929], [-1.663, -8.421, 4.897], [-3.253, -5.64, 4.911], [-4.836, -2.819, 4.968], [1.574, -8.403, 4.924], [0.009, -5.586, 4.932], [-1.525, -2.798, 4.916], [-0.006, -11.224, 4.917], [-0.071, -0.007, 4.894], [-3.277, -9.36, 5.507], [1.6, -6.545, 5.576], [0.024, -3.764, 5.652], [-0.05, -9.344, 5.506], [-1.605, -6.553, 5.502], [-3.145, -3.757, 5.426], [-4.908, -0.893, 5.436], [-1.651, -0.955, 5.587], [-4.969, -0.842, 7.423], [-3.001, -3.742, 7.394], [-3.366, 0.04, 8.059], [-0.153, -9.334, 7.497], [-1.598, -6.545, 7.47], [-1.762, -0.963, 7.596], [-4.619, -2.726, 7.738], [-1.565, -2.789, 8.362], [-3.184, -5.584, 8.03], [-1.76, -8.405, 8.169], [1.538, -8.517, 8.032], [-0.106, -0.052, 8.196], [1.606, -6.578, 7.598], [0.147, -3.758, 7.769], [-3.327, -9.437, 7.469], [-0.057, -5.731, 8.342], [-4.174, -2.436, 9.614], [-3.845, -5.048, 9.86], [1.338, -8.755, 10.028], [-0.445, 0.055, 10.122], [0.872, -3.848, 10.312], [1.949, -6.86, 10.558], [-1.277, -9.79, 10.232], [-2.847, -7.776, 9.728], [-0.924, -2.64, 10.33], [-3.268, -9.362, 10.868], [-0.502, -6.03, 10.864], [-3.408, -2.073, 11.383], [-1.088, -10.948, 11.553], [-0.147, -8.496, 11.562], [-3.516, -4.721, 11.659], [-0.084, -1.159, 11.752], [-1.19, -3.903, 12.18], [-2.221, -6.656, 12.725], [-5.219, -3.248, 12.748], [0.951, -10.585, 13.123], [0.963, -5.741, 13.142], [2.063, -8.161, 13.096], [-1.968, -1.916, 13.546], [-2.253, -9.672, 13.583], [-4.394, -1.246, 14.085], [-3.344, -3.954, 14.405], [-0.314, -0.501, 14.396], [-0.091, -7.853, 14.722], [-1.156, -5.426, 14.862], [-0.072, -3.034, 14.94], [-0.343, -10.386, 15.289], [-3.365, -6.918, 15.288], [2.07, -9.695, 15.72], [-2.216, -1.21, 16.111], [-2.002, -8.946, 16.117], [0.977, -5.114, 16.504], [-4.4, -2.695, 16.6], [-5.499, -0.277, 16.646], [1.227, -7.642, 16.966], [-2.224, -4.203, 17.093], [-1.176, -6.944, 17.456], [-0.119, -9.675, 17.806], [-3.572, -6.227, 17.904], [-0.064, -2.375, 18.221], [2.044, -11.166, 18.214], [-3.345, -8.77, 18.287]]}}, {"contact_face": "(100)", "contact_strains_percent": [-1.6, -5.6], "area_angstrom2": 72.7, "formula": "Nb42O73Si24Zn64", "electron_barrier_eV": -0.63, "hole_barrier_eV": 3.13, "interface_energy_J_per_m2": -0.27, "rough_electron_barrier_at_the_opposite_face_eV": 0.36, "k_mesh": [4, 2, 1], "largest_force_eV_per_angstrom": 0.059, "relaxation_settled": true, "thickest_mixed_layer_angstrom": 0.8, "contact_atoms": 66, "contact_atoms_over_3.6_angstrom_from_the_semiconductors": 40, "structure_from_the_learned_potential": {"lattice_angstrom": [[6.478, 0.0, 0.0], [0.0, 11.219, 0.0], [-1.166, 3.81, 36.853]], "species": ["Nb", "Nb", "Nb", "Nb", "Si", "Si", "Si", "Si", "Nb", "Nb", "O", "Nb", "Nb", "Nb", "Si", "Zn", "O", "O", "O", "O", "O", "O", "O", "O", "Zn", "Zn", "Zn", "Zn", "Zn", "Zn", "Zn", "O", "O", "O", "O", "O", "O", "O", "O", "Zn", "Zn", "Zn", "Zn", "Zn", "Zn", "Zn", "Zn", "O", "O", "O", "O", "O", "O", "O", "O", "Zn", "Zn", "Zn", "Zn", "Zn", "Zn", "Zn", "Zn", "O", "O", "O", "O", "O", "O", "O", "O", "Zn", "Zn", "Zn", "Zn", "Zn", "Zn", "Zn", "Zn", "O", "O", "O", "O", "O", "O", "O", "O", "Zn", "Zn", "Zn", "Zn", "Zn", "Zn", "Zn", "Zn", "O", "O", "O", "O", "O", "O", "O", "O", "Zn", "Zn", "Zn", "Zn", "Zn", "Zn", "Zn", "Zn", "O", "O", "O", "O", "O", "O", "O", "O", "Zn", "Zn", "Zn", "Zn", "Zn", "Zn", "Zn", "Zn", "O", "Zn", "Zn", "O", "O", "O", "Zn", "O", "O", "O", "Zn", "Zn", "Zn", "Zn", "Zn", "O", "O", "O", "O", "O", "O", "Nb", "O", "Si", "O", "O", "Nb", "Nb", "Nb", "Nb", "Nb", "Nb", "Si", "Si", "Nb", "Nb", "Si", "Si", "Si", "Si", "Nb", "Nb", "Nb", "Nb", "Nb", "Nb", "Nb", "Nb", "Si", "Si", "Si", "Si", "Nb", "Nb", "Si", "Si", "Nb", "Nb", "Nb", "Nb", "Nb", "Nb", "Nb", "Nb", "Si", "Si", "Si", "Si", "Nb", "Nb", "Si", "Si", "Nb", "Nb", "Nb", "Nb"], "cartesian_positions_angstrom": [[1.442, 9.457, -14.684], [5.803, 3.874, -14.667], [1.362, 1.51, -14.648], [5.845, 7.151, -14.59], [5.909, 11.076, -14.309], [1.317, 5.468, -14.295], [3.588, 2.693, -13.74], [3.67, 8.318, -13.62], [3.587, 11.159, -13.366], [3.716, 5.491, -13.355], [0.287, 8.522, -13.26], [1.44, 3.433, -12.61], [5.598, 1.771, -12.52], [1.62, 7.357, -12.516], [6.203, 5.449, -12.478], [1.216, 11.154, -12.293], [3.392, 0.103, -11.342], [3.223, 5.565, -11.077], [6.298, 0.324, -11.044], [4.981, 2.691, -10.734], [1.657, 7.972, -10.717], [6.335, 5.54, -10.734], [1.681, 2.861, -10.693], [4.91, 8.456, -10.721], [4.869, 10.301, -10.286], [3.29, 1.729, -10.204], [4.677, 4.55, -10.137], [3.435, 7.471, -10.094], [1.67, 4.829, -10.054], [6.391, 7.592, -9.968], [0.148, 1.846, -9.852], [4.856, 10.345, -8.295], [3.244, 1.859, -8.26], [4.81, 4.644, -8.201], [1.616, 4.698, -8.156], [3.271, 7.454, -8.156], [1.608, 10.28, -8.108], [6.47, 7.458, -8.063], [0.03, 1.888, -7.993], [3.196, 11.175, -7.569], [1.647, 8.458, -7.545], [4.849, 8.496, -7.524], [0.024, 11.141, -7.507], [4.82, 2.782, -7.485], [6.425, 5.584, -7.49], [1.696, 2.818, -7.469], [3.244, 5.63, -7.456], [-0.01, -0.001, -5.529], [3.246, 11.227, -5.575], [1.638, 2.816, -5.528], [6.465, 5.6, -5.539], [4.851, 2.806, -5.539], [3.239, 5.61, -5.52], [1.626, 8.403, -5.546], [4.856, 8.432, -5.561], [4.849, 10.296, -4.896], [1.625, 10.279, -4.921], [6.483, 1.862, -4.909], [4.854, 4.666, -4.883], [3.243, 1.847, -4.889], [1.611, 4.684, -4.886], [6.478, 7.491, -4.914], [3.242, 7.498, -4.899], [4.858, 10.284, -2.929], [1.619, 10.284, -2.929], [6.478, 1.87, -2.929], [4.858, 4.675, -2.929], [3.239, 1.87, -2.929], [1.619, 4.675, -2.929], [6.478, 7.48, -2.929], [3.239, 7.48, -2.929], [0.0, 0.0, -2.296], [3.239, 11.219, -2.296], [1.619, 2.805, -2.296], [6.478, 5.61, -2.296], [4.858, 2.805, -2.296], [3.239, 5.61, -2.296], [1.619, 8.415, -2.296], [4.858, 8.415, -2.296], [0.0, 0.0, -0.316], [3.239, 11.219, -0.316], [1.619, 2.805, -0.316], [6.478, 5.61, -0.316], [4.858, 2.805, -0.316], [3.239, 5.61, -0.316], [1.619, 8.415, -0.316], [4.858, 8.415, -0.316], [4.858, 10.284, 0.316], [1.619, 10.284, 0.316], [6.478, 1.87, 0.316], [4.858, 4.675, 0.316], [3.239, 1.87, 0.316], [1.619, 4.675, 0.316], [6.478, 7.48, 0.316], [3.239, 7.48, 0.316], [4.858, 10.284, 2.296], [1.619, 10.284, 2.296], [6.478, 1.87, 2.296], [4.858, 4.675, 2.296], [3.239, 1.87, 2.296], [1.619, 4.675, 2.296], [6.478, 7.48, 2.296], [3.239, 7.48, 2.296], [0.0, 0.0, 2.929], [3.239, 11.219, 2.929], [1.619, 2.805, 2.929], [6.478, 5.61, 2.929], [4.858, 2.805, 2.929], [3.239, 5.61, 2.929], [1.619, 8.415, 2.929], [4.858, 8.415, 2.929], [0.016, -0.047, 4.954], [3.272, 11.217, 4.917], [1.639, 2.802, 4.917], [6.493, 5.632, 4.911], [4.847, 2.803, 4.95], [3.2, 5.644, 4.937], [1.591, 8.43, 4.938], [4.838, 8.391, 4.93], [4.846, 10.244, 5.534], [1.681, 10.284, 5.534], [6.498, 1.849, 5.427], [4.853, 4.717, 5.407], [3.22, 1.838, 5.544], [1.595, 4.66, 5.507], [6.46, 7.486, 5.556], [3.205, 7.519, 5.537], [4.838, 4.781, 7.406], [6.524, 11.143, 7.827], [3.194, 5.655, 7.85], [1.785, 10.355, 7.564], [4.866, 10.205, 7.553], [0.036, 1.808, 7.43], [3.387, 0.026, 8.352], [3.124, 7.55, 7.575], [1.599, 4.645, 7.524], [3.23, 1.83, 7.57], [1.515, 8.504, 8.174], [4.879, 2.84, 7.744], [4.8, 8.362, 8.285], [-0.008, 5.61, 8.126], [1.613, 2.752, 8.166], [6.433, 7.468, 7.556], [5.134, 3.174, 9.629], [0.266, 9.296, 9.678], [1.233, 3.054, 10.06], [-0.029, 5.459, 10.18], [4.55, 7.597, 10.18], [6.369, 7.709, 10.913], [4.58, 0.123, 10.223], [-0.127, 3.862, 10.537], [1.784, 0.408, 10.735], [1.885, 6.992, 10.795], [6.421, 10.816, 10.989], [4.601, 2.089, 11.255], [1.433, 2.052, 12.024], [3.52, 7.52, 12.01], [3.413, 11.012, 12.061], [1.347, 5.556, 12.194], [3.316, 3.961, 12.289], [1.634, 9.225, 12.393], [5.682, 9.284, 13.183], [5.697, 3.714, 13.196], [5.709, 0.877, 13.254], [5.653, 6.508, 13.26], [3.308, 9.269, 14.043], [1.629, 3.711, 14.049], [3.516, 5.39, 14.428], [1.394, 10.966, 14.345], [3.506, 2.028, 14.299], [1.386, 7.613, 14.385], [4.622, 7.627, 15.511], [0.298, 2.017, 15.466], [4.61, 10.993, 15.47], [0.285, 5.372, 15.49], [4.863, 3.68, 15.721], [0.039, 9.314, 15.732], [2.457, 0.897, 16.578], [2.447, 6.505, 16.626], [2.457, 9.313, 16.587], [2.447, 3.692, 16.591], [0.039, 3.691, 17.457], [4.861, 9.323, 17.463], [0.287, 11.0, 17.707], [4.619, 5.375, 17.715], [0.284, 7.63, 17.717], [4.62, 2.007, 17.708], [1.374, 2.017, 18.846], [3.53, 7.64, 18.847], [1.375, 5.372, 18.842], [3.525, 10.993, 18.853], [1.622, 9.316, 19.083], [3.281, 3.688, 19.082], [5.692, 6.504, 19.958], [5.692, 0.889, 19.971], [5.684, 3.686, 19.974], [5.69, 9.318, 19.979], [3.263, 9.315, 20.85], [1.644, 3.72, 20.847], [3.543, 5.382, 21.017], [1.385, 10.982, 21.052], [3.495, 2.008, 21.048], [1.361, 7.63, 21.024]]}, "structure_relaxed_in_r2scan": {"lattice_angstrom": [[6.478, 0.0, 0.0], [0.0, 11.219, 0.0], [-1.084, 3.853, 36.896]], "species": ["Nb", "Nb", "Nb", "Nb", "Si", "Si", "Si", "Si", "Nb", "Nb", "O", "Nb", "Nb", "Nb", "Si", "Zn", "O", "O", "O", "O", "O", "O", "O", "O", "Zn", "Zn", "Zn", "Zn", "Zn", "Zn", "Zn", "O", "O", "O", "O", "O", "O", "O", "O", "Zn", "Zn", "Zn", "Zn", "Zn", "Zn", "Zn", "Zn", "O", "O", "O", "O", "O", "O", "O", "O", "Zn", "Zn", "Zn", "Zn", "Zn", "Zn", "Zn", "Zn", "O", "O", "O", "O", "O", "O", "O", "O", "Zn", "Zn", "Zn", "Zn", "Zn", "Zn", "Zn", "Zn", "O", "O", "O", "O", "O", "O", "O", "O", "Zn", "Zn", "Zn", "Zn", "Zn", "Zn", "Zn", "Zn", "O", "O", "O", "O", "O", "O", "O", "O", "Zn", "Zn", "Zn", "Zn", "Zn", "Zn", "Zn", "Zn", "O", "O", "O", "O", "O", "O", "O", "O", "Zn", "Zn", "Zn", "Zn", "Zn", "Zn", "Zn", "Zn", "O", "Zn", "Zn", "O", "O", "O", "Zn", "O", "O", "O", "Zn", "Zn", "Zn", "Zn", "Zn", "O", "O", "O", "O", "O", "O", "Nb", "O", "Si", "O", "O", "Nb", "Nb", "Nb", "Nb", "Nb", "Nb", "Si", "Si", "Nb", "Nb", "Si", "Si", "Si", "Si", "Nb", "Nb", "Nb", "Nb", "Nb", "Nb", "Nb", "Nb", "Si", "Si", "Si", "Si", "Nb", "Nb", "Si", "Si", "Nb", "Nb", "Nb", "Nb", "Nb", "Nb", "Nb", "Nb", "Si", "Si", "Si", "Si", "Nb", "Nb", "Si", "Si", "Nb", "Nb", "Nb", "Nb"], "cartesian_positions_angstrom": [[1.378, 9.406, -14.68], [5.75, 3.842, -14.628], [1.284, 1.482, -14.677], [5.805, 7.09, -14.61], [5.845, 11.056, -14.328], [1.266, 5.421, -14.314], [3.534, 2.658, -13.793], [3.637, 8.278, -13.677], [3.493, 11.104, -13.433], [3.677, 5.451, -13.337], [0.185, 8.476, -13.295], [1.442, 3.406, -12.63], [5.439, 1.646, -12.487], [1.585, 7.339, -12.576], [6.175, 5.417, -12.465], [1.088, 11.062, -12.379], [3.824, 0.344, -11.432], [3.252, 5.565, -11.029], [6.422, 0.332, -10.962], [5.012, 2.732, -10.665], [1.633, 7.934, -10.744], [6.324, 5.55, -10.717], [1.712, 2.892, -10.67], [4.901, 8.488, -10.625], [4.981, 10.342, -10.274], [3.316, 1.794, -10.181], [4.693, 4.566, -10.106], [3.4, 7.49, -10.113], [1.662, 4.847, -10.084], [6.391, 7.561, -9.984], [0.181, 1.911, -9.866], [4.876, 10.361, -8.255], [3.247, 1.861, -8.225], [4.814, 4.652, -8.152], [1.619, 4.711, -8.16], [3.268, 7.461, -8.144], [1.627, 10.28, -8.059], [6.476, 7.461, -8.055], [0.047, 1.895, -7.983], [3.219, 11.183, -7.564], [1.648, 8.45, -7.548], [4.854, 8.502, -7.556], [0.041, 11.165, -7.51], [4.839, 2.778, -7.492], [6.436, 5.591, -7.493], [1.7, 2.836, -7.478], [3.241, 5.64, -7.462], [-0.002, 0.004, -5.51], [3.254, 11.23, -5.551], [1.645, 2.824, -5.52], [6.468, 5.602, -5.527], [4.856, 2.807, -5.528], [3.241, 5.615, -5.509], [1.627, 8.401, -5.529], [4.859, 8.434, -5.564], [4.858, 10.296, -4.908], [1.631, 10.281, -4.936], [6.491, 1.869, -4.92], [4.855, 4.669, -4.896], [3.248, 1.853, -4.899], [1.615, 4.69, -4.895], [6.476, 7.496, -4.927], [3.25, 7.504, -4.911], [4.858, 10.284, -2.929], [1.619, 10.284, -2.929], [6.478, 1.87, -2.929], [4.858, 4.675, -2.929], [3.239, 1.87, -2.929], [1.619, 4.675, -2.929], [6.478, 7.48, -2.929], [3.239, 7.48, -2.929], [0.0, 0.0, -2.296], [3.239, 11.219, -2.296], [1.619, 2.805, -2.296], [6.478, 5.61, -2.296], [4.858, 2.805, -2.296], [3.239, 5.61, -2.296], [1.619, 8.415, -2.296], [4.858, 8.415, -2.296], [0.0, 0.0, -0.316], [3.239, 11.219, -0.316], [1.619, 2.805, -0.316], [6.478, 5.61, -0.316], [4.858, 2.805, -0.316], [3.239, 5.61, -0.316], [1.619, 8.415, -0.316], [4.858, 8.415, -0.316], [4.858, 10.284, 0.316], [1.619, 10.284, 0.316], [6.478, 1.87, 0.316], [4.858, 4.675, 0.316], [3.239, 1.87, 0.316], [1.619, 4.675, 0.316], [6.478, 7.48, 0.316], [3.239, 7.48, 0.316], [4.858, 10.284, 2.296], [1.619, 10.284, 2.296], [6.478, 1.87, 2.296], [4.858, 4.675, 2.296], [3.239, 1.87, 2.296], [1.619, 4.675, 2.296], [6.478, 7.48, 2.296], [3.239, 7.48, 2.296], [0.0, 0.0, 2.929], [3.239, 11.219, 2.929], [1.619, 2.805, 2.929], [6.478, 5.61, 2.929], [4.858, 2.805, 2.929], [3.239, 5.61, 2.929], [1.619, 8.415, 2.929], [4.858, 8.415, 2.929], [0.026, -0.048, 4.926], [3.275, 11.224, 4.902], [1.636, 2.798, 4.904], [6.498, 5.628, 4.896], [4.852, 2.797, 4.934], [3.204, 5.654, 4.923], [1.599, 8.438, 4.925], [4.834, 8.394, 4.912], [4.857, 10.253, 5.544], [1.687, 10.294, 5.564], [6.501, 1.838, 5.467], [4.854, 4.715, 5.412], [3.219, 1.841, 5.568], [1.606, 4.658, 5.52], [6.462, 7.495, 5.554], [3.207, 7.531, 5.578], [4.836, 4.771, 7.386], [6.538, 11.118, 7.946], [3.209, 5.661, 7.877], [1.806, 10.363, 7.565], [4.88, 10.212, 7.522], [0.037, 1.781, 7.448], [3.412, 0.03, 8.367], [3.126, 7.557, 7.605], [1.622, 4.638, 7.517], [3.224, 1.844, 7.572], [1.504, 8.517, 8.214], [4.89, 2.832, 7.794], [4.83, 8.39, 8.325], [0.003, 5.614, 8.102], [1.607, 2.748, 8.227], [6.438, 7.472, 7.526], [5.087, 3.205, 9.657], [0.201, 9.288, 9.636], [1.155, 3.052, 10.083], [-0.052, 5.493, 10.078], [4.567, 7.572, 10.184], [6.372, 7.645, 10.965], [4.532, 0.154, 10.162], [-0.176, 3.928, 10.569], [1.735, 0.372, 10.739], [1.885, 6.97, 10.833], [6.363, 10.806, 11.012], [4.631, 2.049, 11.257], [1.412, 2.026, 12.042], [3.547, 7.527, 11.985], [3.386, 11.061, 12.051], [1.357, 5.571, 12.308], [3.301, 3.92, 12.27], [1.653, 9.218, 12.422], [5.698, 9.288, 13.207], [5.702, 3.734, 13.19], [5.694, 0.877, 13.291], [5.64, 6.506, 13.286], [3.326, 9.27, 14.049], [1.629, 3.685, 14.057], [3.515, 5.37, 14.424], [1.386, 10.963, 14.378], [3.509, 2.039, 14.342], [1.378, 7.64, 14.447], [4.626, 7.635, 15.542], [0.291, 2.022, 15.491], [4.618, 10.985, 15.483], [0.298, 5.358, 15.503], [4.876, 3.692, 15.733], [0.039, 9.326, 15.753], [2.46, 0.898, 16.604], [2.452, 6.503, 16.637], [2.462, 9.322, 16.599], [2.452, 3.685, 16.587], [0.043, 3.692, 17.48], [4.865, 9.325, 17.486], [0.293, 10.988, 17.745], [4.62, 5.372, 17.742], [0.286, 7.643, 17.738], [4.624, 2.022, 17.74], [1.378, 2.032, 18.869], [3.548, 7.65, 18.854], [1.367, 5.362, 18.847], [3.54, 10.977, 18.877], [1.64, 9.314, 19.11], [3.278, 3.706, 19.097], [5.692, 6.512, 19.978], [5.698, 0.888, 19.989], [5.68, 3.687, 20.002], [5.706, 9.314, 20.0], [3.277, 9.296, 20.901], [1.64, 3.732, 20.87], [3.55, 5.377, 21.037], [1.395, 10.982, 21.086], [3.498, 2.025, 21.042], [1.359, 7.633, 21.053]]}}], "notes_on_the_results": {"notes": ["in cell 2 one or more of the contact's atoms have at least four O neighbours, as in their oxide, which the mixed layer's thickness can miss; the barrier is that of this reacted interface", "in cells 1 and 2 the two interfaces together hold much more O than the semiconductor's formula gives, as the search could add and remove atoms; a real contact with less O to draw on could have another barrier", "at electron barriers under 0.37 eV the Fermi level is inside r²SCAN's own conduction band, whose electrons may hold the barrier up", "a negative interface energy may mean that the two crystals gain by reacting, or may come from where a free chemical potential was put in its range. The barrier is that of the arrangements found, and another search could give a different one", "the search could add or remove atoms at the chemical potentials given, as if from a reservoir, and the interface energy includes what that gained; had the two crystals been their only source, with pure elements left over, the same cells would give 1.53 J/m², or less if those elements reacted in turn"]}, "run_times": ["structure search with the learned potential PET-MAD, 2 runs (190 to 203 atoms): 1,036 to 1,101 s each on 16 vCPUs (AMD EPYC).", "r²SCAN relaxation in our DFT code, 2 runs (190 to 203 atoms): 317 to 372 s each on 16 vCPUs (AMD EPYC).", "r²SCAN single point in our DFT code (190 atoms): 701 s on 16 vCPUs (AMD EPYC).", "r²SCAN single point in our DFT code (203 atoms): 137 s on 16 vCPUs (AMD EPYC)."]}